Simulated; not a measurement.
{"formula": "SrCa2F6", "space_group": "I4/mmm", "property": "Seebeck coefficient against doping and temperature", "of": {"carriers": "electrons"}, "method": {"name": "Boltzmann equation at a constant relaxation time, on HSE06's bands with spin–orbit coupling, as our own script fitted them to its levels and r²SCAN's", "program": "The DFT code and BoltzTraP2 26.3.1", "known_error": "In our only tests with gaps over 1 eV in r²SCAN, on three oxides and TiCoSb, whose gaps reach 2.2 eV, it fell short of all 14 measured coefficients, typically by a third. Our checks add no k-points between the lines that a note describes, so a value can occasionally be off by several times what they show, above all where many bands cross near an edge, as in a supercell."}, "notes": ["Each mass is that of one parabolic band with as many electrons and the same conductivity or Seebeck coefficient.", "The values without an axis are for grains of all orientations side by side.", "While one sign of carrier conducts, the coefficient depends on how the relaxation time changes with energy, and not on its length. The second set of values has scattering in proportion to the density of states, which in doped crystals missed measurements by more, nearly always falling short, and sometimes had the wrong sign.", "The highest power factor is sought among the dopings of 10¹⁷ to 10²¹ per cm³ that give the coefficient the carriers' own sign, and leave the Fermi level within 0.5 eV of the gap.", "Doping only moves the Fermi level in the static crystal's bands, which is crude at 10²¹ per cm³. Phonon drag and polarons are left out, and whether the crystal can be so doped or so heated isn't calculated.", "The remaining notes are on the crystal's structure and ground state.", "The gap of a halide in r²SCAN is typically 25 to 35% too narrow, by our tests."], "caution": "Some of these results are doubtful; see the notes after them.", "values": {"net_doping_per_cm3": [1e+18, 1e+19, 1e+20, 1e+21], "seebeck_coefficient_microvolt_per_K": {"300 K": [-422, -230, -78, null], "600 K": [-512, -316, -138, null], "900 K": [-565, -368, -180, null]}, "seebeck_coefficient_with_scattering_by_density_of_states_microvolt_per_K": {"300 K": [-377, -188, -52, null], "600 K": [-465, -270, -99, null], "900 K": [-515, -318, -136, null]}, "seebeck_coefficient_by_axis_microvolt_per_K": {"a": {"300 K": [-422, -230, -78, null], "600 K": [-513, -317, -139, null], "900 K": [-567, -370, -184, null]}, "c": {"300 K": [-421, -229, -77, null], "600 K": [-510, -314, -134, null], "900 K": [-559, -361, -172, null]}}, "conductivity_over_relaxation_time_1e18_per_ohm_m_s": {"300 K": [0.048, 0.48, 4.7, null], "600 K": [0.047, 0.47, 4.6, null], "900 K": [0.046, 0.45, 4.4, null]}, "conductivity_over_relaxation_time_by_axis_1e18_per_ohm_m_s": {"a": {"300 K": [0.05, 0.5, 4.8, null], "600 K": [0.049, 0.49, 4.8, null], "900 K": [0.048, 0.47, 4.7, null]}, "c": {"300 K": [0.045, 0.45, 4.3, null], "600 K": [0.044, 0.44, 4.2, null], "900 K": [0.042, 0.41, 4.0, null]}}, "fermi_level_above_the_conduction_band_bottom_eV": {"300 K": [-0.06, 0.01, 0.13, null], "600 K": [-0.18, -0.05, 0.11, null], "900 K": [-0.32, -0.13, 0.08, null]}, "conductivity_mass_in_electron_masses": {"300 K": [0.58, 0.58, 0.6, null], "600 K": [0.6, 0.6, 0.62, null], "900 K": [0.62, 0.62, 0.64, null]}, "seebeck_mass_in_electron_masses": {"300 K": [0.57, 0.57, 0.58, null], "600 K": [0.58, 0.58, 0.58, null], "900 K": [0.58, 0.58, 0.58, null]}, "highest_power_factor_over_relaxation_time_1e10_W_per_m_K2_s": {"300 K": 3.1, "600 K": 8.7, "900 K": 15}, "doping_at_that_power_factor_per_cm3": {"300 K": 4e+19, "600 K": 1e+20, "900 K": 2e+20}, "seebeck_coefficient_at_that_power_factor_microvolt_per_K": {"300 K": -134, "600 K": -135, "900 K": -145}, "gap_of_these_bands_eV": 9.16}, "structure": {"cell": {"a": 3.923, "c": 16.751}, "sites": [["Sr", "2a", 0, 0, 0], ["Ca", "4e", 0, 0, 0.3302], ["F", "4d", 0, 0.5, 0.25], ["F", "8g", 0, 0.5, 0.0892]], "relaxed_in": "r²SCAN", "starting_structure": "a calculated one from the Alexandria database"}, "ground_state": {"method": "r²SCAN", "program": "dft", "energy_above_hull_meV_per_atom": 14, "magnetic_order": "none"}, "notes_on_the_results": {"notes": ["The bands are r²SCAN's, corrected by a fit to HSE06's own levels at 42 k-points. Near the edges the fit misses a point that is left out of it by about 2 meV, on average.", "The bands have a gap of 9.16 eV, against a gap of 7.72 eV in r²SCAN with spin–orbit coupling.", "Within 0.3 eV of their bottom, the conduction bands have minima at Γ (one valley).", "The sums count the calculated bands' states within 1.2 eV of the band edges, with BoltzTraP2's limit on the Fermi function's argument (fd._FD_XMAX) set to 60. For the second set, our script finds the mean squared velocity at each energy in bins of 0.005 meV, on up to eight randomly shifted k-meshes.", "BoltzTraP2 interpolated the bands from 385 k-points that symmetry leaves distinct, and misses further points near the edges by about 1 meV. The crystal's lattice planes lie up to 8.4 Å apart, so each k-point near a band edge was put on a line of 16 across the zone, at right angles to those planes. As a check, the sums were repeated with lines of half as many, and with a Fourier series that is smoother from one line to the next, each time with other random shifts. That changes the given tables of Seebeck coefficients and conductivities by 1% or less, with a coefficient's size taken as at least 86 μV/K and at most 500.", "A null Seebeck coefficient at one doping is where the Fermi level would lie over 0.5 eV beyond the gap, which wasn't calculated."]}, "run_times": {"this_property": ["r²SCAN+SOC single point with band energies, 2 runs (9 atoms, 64 k-points): 18 s (bands at 113 k-points) and 23 s (bands at 48 k-points) on 16 vCPUs.", "r²SCAN+SOC single point with band energies, 2 runs (9 atoms, 64 k-points): 8 s (bands at 3 k-points) and 10 s (bands at 12 k-points) on 4 vCPUs (AMD EPYC).", "Gaussian-process model of a hybrid's correction to the bands, 3 runs: 1 to 2 s each on 4 vCPUs (AMD EPYC), summing to 5 s.", "HSE06+SOC single point with band energies, 2 runs (9 atoms, 75 k-points, light settings): 50 s (bands at 18 k-points) and 50 s (bands at 12 k-points) on 16 vCPUs.", "r²SCAN+SOC single point with band energies, 2 runs (9 atoms, 64 k-points): 15 s (bands at 134 k-points) and 16 s (bands at 133 k-points) on 16 vCPUs (Intel Xeon).", "BoltzTraP2, band interpolation and Boltzmann transport, 3 runs (9 atoms, 13 bands): from 24 s to 38 s (both of those: 385 irreducible k-points) on 4 vCPUs (AMD EPYC), summing to 94 s.", "BoltzTraP2, band interpolation and search for valleys (9 atoms, 13 bands, 124 irreducible k-points): 3 s on 4 vCPUs (AMD EPYC).", "Together these used 54 vCPU-minutes."]}}